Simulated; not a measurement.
{"formula": "La3NiAl3Ge2", "space_group": "P-62m", "property": "plasma frequency and Fermi velocity", "method": {"name": "r²SCAN", "program": "The DFT code and BoltzTraP2 26.3.1", "known_error": "In our tests on 28 metals, its plasma frequencies missed the measured ones by 13% in the median and were mostly too high, most of all in the magnets Fe and FeSn, at 1.7 and 2.6 times the measured."}, "notes": ["BoltzTraP2 interpolated the bands from 1635 irreducible k-points. The sums over the Fermi surface are at 300 K, without spin–orbit coupling, averaged over magnetic domains. The plasma frequency is Drude's, unscreened. All electrons are taken to have one mean free path λ, which isn't calculated. Correlations that make electrons heavier are left out.", "These are the figures of the magnetic order that is given, and can change much with that order."], "caution": "The crystal's structure or ground state is in some doubt; see the notes after the results.", "structure": {"cell": {"a": 7.288, "c": 4.363}, "sites": [["La", "3f", 0.4013, 0, 0], ["Ni", "1a", 0, 0, 0], ["Al", "3g", 0.7824, 0, 0.5], ["Ge", "2d", "1/3", "2/3", 0.5]], "relaxed_in": "r²SCAN", "starting_structure": "a calculated one from the Alexandria database"}, "values": {"plasma_frequency_eV": 2.16, "rms_fermi_velocity_1e5_m_per_s": 3.07, "resistivity_times_mean_free_path_1e-16_ohm_m2": 35.1, "lowest_plasma_frequency_eV": 2.1, "highest_plasma_frequency_eV": 2.28, "resistivity_times_mean_free_path_along_best_axis_1e-16_ohm_m2": 31.2, "resistivity_times_mean_free_path_along_worst_axis_1e-16_ohm_m2": 37.5}, "ground_state": {"method": "r²SCAN", "program": "dft", "energy_above_hull_meV_per_atom": 87, "magnetic_order": "antiferromagnetic"}, "notes_on_the_results": {"notes": ["The plasma frequency is 2.10 eV in the ab plane and 2.28 along c, with a root mean square of 2.16. On their own k-mesh, these sums have 0.42 states per eV and atom at the Fermi level.", "The resistivity times λ is 37.5 × 10⁻¹⁶ Ω m² in the ab plane and 31.2 along c, with a harmonic mean of 35.1.", "The remaining notes are on the crystal's structure and ground state.", "DFT often gives a metal weak moments that the real one lacks, so this one's may not be real."]}, "run_times": {"this_property": ["r²SCAN single point with band energies, 12 runs (18 atoms, 288 k-points, spin-polarised): from 81 s (bands at 46 k-points) to 4.2 min (bands at 545 k-points) on 16 vCPUs (AMD EPYC), summing to 33 min.", "BoltzTraP2, band interpolation and Boltzmann transport, 5 runs (18 atoms, 16 bands): from 3 s (46 irreducible k-points) to 22 s (1,635 irreducible k-points) on 4 vCPUs (AMD EPYC), summing to 41 s.", "Together these used 9.0 vCPU-hours."]}}